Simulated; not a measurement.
{"material": "amorphous Hf₅₃Zr₄₇ oxide", "family": "optical oxide films and glasses", "design": {"base": "Hf", "second": "Zr", "second_percent": 47, "third": null, "third_percent": 0, "fourth": null, "fourth_percent": 0}, "nominal_atomic_percent": {"Hf": 17.67, "O": 66.67, "Zr": 15.67}, "method": "One cell of this glass, which learned potentials quenched from the melt and DFT then relaxed. One cell's values scatter about the glass's. Springs kept the hot anions from pairing. So fast a quench leaves more disorder than a real glass has, and the composition may really crystallise or unmix. VASP then calculated the cells in r²SCAN+rVV10 at one k-point, without spin. A cell counts as relaxed if no force is over 0.15 eV/Å. A learned potential proposes how the ions follow a strain or a field, and directions in which it slides are pinned. That can leave one cell's modulus a fifth too high. The moduli are Voigt's averages, an upper bound. Neighbours are counted within 1.32 times the cation's usual distance to its three nearest anions, and their means are over the cations. The mean bond length averages each kind of bond's median. The formation energy is from the elements' crystals and molecules, whose runs had their own cutoff and k-meshes, with no correction. The electrons' responses are plain r²SCAN's. The spectrum is of independent electrons on a finer mesh, with the empty bands raised by HSE06's shift. Tauc's line is fitted where α is 30,000 to 200,000 per cm, and no gap is given where it ends well below the cells' lowest transitions. The index is at 633 nm, from ε∞ in a finite field, with that spectrum's dispersion.", "check_against_measurements": {"summary": "Against measurements on dense films and bulk glasses of oxides and oxynitrides, this method's mean error, and its root-mean-square error in a change, were: density 1% low and 5% (45 cases); Young's modulus 18% low and 21% (29 cases); index 1% high and 3% (34 cases); dielectric constant κ 3% low and 37% (76 cases); Tauc gap 13% low and 23% (31 cases, and 1 with no value). Over amorphous materials of all sorts, they were 1% high and 2% for 50 bond lengths, and 1% high and 13% for 53 coordination numbers. No formation energy or thermal conductivity was compared.", "properties": {"density": {"bar": "met", "least_change_taken_as_resolved": "12%"}, "Young's modulus": {"bar": "missed, with an error in a change of 21% (23% among films), against a bar of 11% and 64% for predicting no change", "least_change_taken_as_resolved": "26%"}, "refractive index": {"bar": "missed, with an error in a change of 4.1% among films, against a bar of 3.5% and 19% for predicting no change", "least_change_taken_as_resolved": "7%"}, "dielectric constant κ": {"bar": "missed, with an error in a change of 37% (45% among films), against a bar of 15% and 90% for predicting no change", "least_change_taken_as_resolved": "57%"}, "Tauc gap": {"bar": "missed, with an error in a change of 23%, against a bar of 9% and 39% for predicting no change", "least_change_taken_as_resolved": "26%"}, "mean bond length": {"bar": "missed, with an error in a change of 2.7% among films, against a bar of 2% and 22% for predicting no change", "least_change_taken_as_resolved": "4%"}, "mean coordination number": {"bar": "missed, with an error in a change of 13% (15% among films), against a bar of 10% and 69% for predicting no change", "least_change_taken_as_resolved": "17%"}}}, "known_limit": "In the comparison with measurements, five of nine films with much La or Zr had a calculated κ of 1.6 to 1.8 times the measured one, though two of LaLuO₃ had a third too little. So a rise in κ that comes from adding either may not be real.", "atoms_in_the_cell": {"Hf": 18, "O": 68, "Zr": 16}, "density_g_per_cm3": 7.667, "youngs_modulus_gpa": 146.136, "mean_coordination": 6.5, "mean_bond_length_angstrom": 2.112, "formation_energy_ev_per_atom": -3.698, "bulk_modulus_gpa": 131.945, "shear_modulus_gpa": 55.548, "failures": [], "structure_from_the_learned_potential": {"cubic_cell_side_angstrom": 10.812, "positions_angstrom": {"Hf": [[9.953, 4.221, 0.762], [9.378, 0.849, 8.862], [7.147, 6.121, 0.396], [2.416, 1.18, 3.297], [1.117, 3.732, 8.374], [8.969, 5.192, 8.462], [2.646, 6.937, 7.055], [5.668, 8.343, 6.329], [7.289, 10.421, 0.49], [4.418, 2.617, 8.117], [5.494, 1.463, 3.103], [10.503, 8.185, 6.531], [4.476, 9.154, 3.519], [10.3, 4.984, 5.224], [2.22, 3.339, 1.115], [3.947, 0.452, 0.336], [5.225, 4.592, 2.638], [4.135, 5.354, 10.174]], "O": [[0.482, 0.54, 3.334], [1.906, 3.097, 3.17], [10.243, 8.307, 10.216], [7.773, 10.31, 9.355], [4.558, 6.589, 6.437], [7.757, 8.295, 0.354], [2.568, 10.108, 4.375], [0.902, 4.919, 1.542], [2.115, 1.144, 1.181], [6.642, 3.08, 2.638], [9.575, 6.855, 5.253], [8.397, 1.505, 10.601], [8.55, 8.121, 3.142], [0.408, 2.644, 0.397], [2.556, 2.313, 7.6], [5.278, 6.998, 10.63], [9.99, 2.928, 5.124], [1.377, 10.404, 7.278], [4.423, 2.041, 10.062], [3.456, 5.21, 1.415], [8.8, 1.017, 6.872], [3.735, 8.832, 7.38], [8.927, 10.312, 1.694], [4.752, 9.926, 5.322], [9.349, 7.088, 7.794], [9.394, 2.627, 2.083], [1.458, 7.752, 5.531], [8.928, 0.849, 4.121], [7.806, 4.336, 7.121], [10.676, 2.21, 8.205], [1.666, 1.611, 5.369], [3.278, 6.826, 9.08], [6.057, 1.189, 0.928], [10.271, 9.624, 5.02], [10.578, 4.691, 9.677], [1.058, 7.771, 8.059], [7.074, 6.83, 6.129], [4.145, 2.666, 2.04], [3.712, 4.944, 3.973], [2.542, 4.029, 9.926], [4.652, 3.53, 6.26], [7.303, 9.792, 5.895], [6.638, 2.092, 8.444], [6.307, 4.86, 4.546], [0.528, 9.496, 1.701], [6.402, 10.358, 2.923], [9.12, 6.118, 1.099], [4.782, 0.757, 7.305], [6.237, 8.544, 8.274], [5.172, 4.488, 8.655], [3.984, 1.714, 4.53], [0.405, 7.229, 2.802], [5.313, 9.762, 0.027], [2.336, 4.878, 7.003], [6.687, 1.751, 4.864], [6.495, 6.141, 2.337], [1.311, 5.088, 4.594], [10.786, 0.154, 10.172], [5.959, 7.992, 4.181], [10.574, 4.794, 7.168], [7.573, 6.446, 9.268], [4.027, 0.007, 2.374], [2.898, 9.892, 9.943], [5.755, 4.456, 0.465], [8.126, 4.221, 10.402], [9.856, 9.645, 7.996], [2.991, 7.862, 3.05], [8.847, 4.843, 3.772]], "Zr": [[9.775, 8.116, 1.364], [6.676, 2.701, 10.386], [6.802, 0.858, 6.623], [4.541, 8.501, 9.387], [10.593, 0.83, 1.345], [2.832, 3.612, 5.269], [3.063, 0.117, 6.335], [0.967, 9.475, 9.151], [1.004, 9.011, 3.642], [8.064, 9.864, 3.963], [2.07, 5.976, 2.903], [8.352, 2.844, 3.781], [6.017, 5.05, 6.557], [10.495, 1.0, 5.503], [8.389, 8.356, 9.076], [7.588, 6.52, 4.168]]}}, "structure_relaxed_by_dft": {"cubic_cell_side_angstrom": 10.765, "positions_angstrom": {"Hf": [[9.907, 4.172, 0.764], [9.214, 0.866, 8.841], [7.116, 6.116, 0.388], [2.409, 1.194, 3.277], [1.1, 3.657, 8.278], [8.949, 5.205, 8.426], [2.608, 6.9, 7.02], [5.634, 8.27, 6.28], [7.225, 10.336, 0.585], [4.374, 2.626, 8.136], [5.498, 1.436, 3.086], [10.456, 8.2, 6.488], [4.453, 9.153, 3.546], [10.268, 5.015, 5.19], [2.24, 3.322, 1.058], [3.929, 0.45, 0.336], [5.233, 4.552, 2.626], [4.104, 5.362, 10.125]], "O": [[0.581, 0.388, 3.188], [1.872, 3.098, 3.101], [10.145, 8.29, 10.136], [7.72, 10.281, 9.397], [4.537, 6.511, 6.479], [7.704, 8.255, 0.38], [2.637, 10.045, 4.411], [0.909, 4.908, 1.483], [2.136, 1.152, 1.143], [6.665, 3.036, 2.592], [9.51, 6.863, 5.229], [8.358, 1.562, 10.592], [8.49, 8.105, 3.122], [0.434, 2.626, 0.334], [2.536, 2.212, 7.534], [5.257, 6.993, 10.556], [9.935, 2.987, 5.216], [1.308, 10.351, 7.218], [4.338, 2.107, 10.099], [3.444, 5.182, 1.387], [8.547, 1.01, 6.907], [3.698, 8.788, 7.26], [8.919, 10.295, 1.729], [4.895, 10.035, 5.343], [9.302, 7.095, 7.747], [9.432, 2.61, 2.111], [1.446, 7.696, 5.492], [9.036, 0.92, 4.206], [7.822, 4.299, 7.109], [10.623, 2.064, 7.858], [1.626, 1.622, 5.303], [3.236, 6.831, 9.042], [5.995, 1.167, 0.929], [10.257, 9.617, 4.986], [10.514, 4.551, 9.595], [1.04, 7.75, 8.022], [7.042, 6.776, 6.122], [4.14, 2.664, 2.069], [3.724, 4.918, 3.955], [2.532, 4.017, 9.798], [4.657, 3.475, 6.273], [7.353, 9.642, 5.824], [6.527, 2.071, 8.45], [6.324, 4.779, 4.533], [0.578, 9.367, 1.561], [6.42, 10.266, 2.895], [9.112, 6.089, 1.053], [4.692, 0.714, 7.426], [6.199, 8.578, 8.213], [5.189, 4.48, 8.65], [3.973, 1.733, 4.528], [0.388, 7.189, 2.818], [5.279, 9.698, 0.038], [2.355, 4.798, 6.999], [6.684, 1.666, 4.804], [6.492, 6.113, 2.33], [1.336, 5.06, 4.586], [10.703, 0.213, 10.076], [5.793, 7.855, 4.193], [10.571, 4.828, 7.142], [7.507, 6.437, 9.2], [4.013, 0.017, 2.369], [2.873, 9.868, 9.865], [5.715, 4.463, 0.478], [8.08, 4.235, 10.367], [9.766, 9.661, 7.945], [2.962, 7.864, 3.008], [8.844, 4.844, 3.717]], "Zr": [[9.738, 8.063, 1.364], [6.618, 2.715, 10.36], [6.603, 0.711, 6.542], [4.497, 8.492, 9.326], [10.591, 0.824, 1.307], [2.849, 3.581, 5.237], [3.019, 0.152, 6.35], [0.912, 9.435, 9.147], [1.048, 8.997, 3.581], [8.178, 9.892, 3.961], [2.059, 5.944, 2.876], [8.358, 2.837, 3.804], [6.016, 5.0, 6.559], [10.429, 1.098, 5.799], [8.31, 8.339, 9.018], [7.558, 6.503, 4.15]]}}, "run_times": ["melt and quench on the learned potential PET-MAD-S 1.6 (with VASP's single points, to correct its pressure), 4 runs (102 atoms): 6,492 to 8,487 s each on 4 vCPUs (AMD EPYC, Intel Xeon).", "r²SCAN+rVV10 relaxation in VASP, 6 runs (102 atoms): 265 to 737 s each on 16 vCPUs (AMD EPYC, Intel Xeon).", "r²SCAN response to a field in VASP, 4 runs (102 atoms): 1,062 to 2,627 s each on 16 vCPUs (AMD EPYC, Intel Xeon).", "r²SCAN+rVV10 force constants in VASP, 4 runs (102 atoms): 461 to 598 s each on 16 vCPUs (Intel Xeon).", "r²SCAN+rVV10 elastic constants in VASP, 6 runs (102 atoms): 840 to 8,031 s each on 16 vCPUs (AMD EPYC, Intel Xeon).", "HSE06 levels in VASP, 4 runs (102 atoms): 199 to 221 s each on 16 vCPUs (AMD EPYC).", "r²SCAN optical spectrum in VASP, 4 runs (102 atoms): 927 to 1,144 s each on 16 vCPUs (AMD EPYC).", "melt and quench on the learned potential PET-MAD-S 1.6, 2 runs (102 atoms): 3,666 to 9,513 s each on 4 vCPUs (AMD EPYC, Intel Xeon)."]}